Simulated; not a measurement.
{"material": "AlN with Be on 4.17% of the cation sites and Zr on 4.17% of the cation sites, stress-free", "wanted": "its permittivity, stiffness and piezoelectric constants", "series": ["AlN with 2 X on cation sites and 2 Zr on cation sites, in a cell of 48 formula units, stress-free: the element X changes", "AlN with 2 Be on cation sites and 2 X on cation sites, in a cell of 48 formula units, stress-free: the element X changes", "AlN with n Be on cation sites and n Zr on cation sites, in a cell of 48 formula units, stress-free: the number n changes"], "method": "Plane-wave PAW DFT in our DFT code, at 0 K, in a neutral periodic cell of 48 formula units, Al44Be2Zr2N48, with a smooth cutoff centred at 570 eV (510 in HSE06). Structures were searched with the learned potential PET-MAD, and relaxed on the forces of r²SCAN+rVV10. The cations are in one fixed quasi-random arrangement. The cell's a and c are relaxed, and it keeps its hexagonal shape. Values in r²SCAN, PBEsol, LDA and HSE06 are each relaxed again in that functional, on its own lattice. Gaps are between the last filled and the first empty level on four k-points that include Γ, after a search for lower electronic states. Optical permittivities and Born charges are by perturbation theory, on k-points that our DFT code refines. The ions' harmonic response, the stiffness and the Berry phases are by finite differences on the k-point (¼, ¼, ¼), and in HSE06 on those four points.", "definitions": "Permittivities are relative and at fixed strain, stiffnesses are at fixed field, and piezoelectric constants are the proper ones. All are those of one domain, with no part from moving walls, hopping defects or a change of phase. Axis 3 is c, from a cation to the anion that it bonds along c, and the tensors are averaged about it. d33f = e33/C33 and e31f = e31 − e33·C13/C33 are a clamped film's, kt² = e33²/(e33² + ε₀·ε33·C33), and the sound speed is the longitudinal one at open circuit. The effective polar frequency is that at which one vibration with all the Born charges' strength would give the ions' part of the permittivity. The shifts are means along axis 3, for a field or a strain along it, and linearity is tested only there. Coordinations are Hoppe's effective ones.", "known_errors": ["Mean errors of r²SCAN+rVV10 against measurements at room temperature, with marks that were set beforehand: undoped wurtzites' stiffness, 5% on 15 values (mark 10%); undoped wurtzites' piezoelectric constants, 17% on 6 values (mark 20%); undoped wurtzites' static permittivity, 8% on 5 values (mark 15%); AlScN's stiffness, 5% on 14 values (mark 10%) and 8% on 6 changes with doping (mark 50%); AlScN's piezoelectric constants e, 10% on 11 values (mark 20%) and 22% on 2 changes with doping (mark 50%); AlScN's piezoelectric constants d, 13% on 7 values (mark 30%); d33 in wurtzite alloys other than AlScN, 57% on 4 values (mark 30%), which misses; their gain in d33, 37% on 6 changes with doping (mark 50%); AlN alloys' coupling, 36% on 7 values (mark 30%) and 65% on 2 changes with doping (mark 50%), which misses; AlN alloys' sound speed, 6% on 5 values (mark 7%) and 20% on 3 changes with doping (mark 50%); AlN alloys' static permittivity, 19% on 8 values (mark 20%); wurtzites' optical permittivity, 12% on 11 values (mark 10%) and 37% on 5 changes with doping (mark 50%), which misses.", "For AlN and its alloys alone, the sizes were off by these amounts: static permittivity −35 to +15% (9 values); constants e −13 to +24% (14 values); constants d −22 to +28% (9 values); coupling −4 to +94% (7 values); stiffness −16 to +14% (19 values); optical permittivity −6 to −3% (3 values).", "Most alloys' measured values are films' or resonators', and laboratories differ by up to about half, so that error may not all be the method's. Strained films, GaN's piezoelectric constants and hosts other than AlN, GaN and ZnO weren't checked against measurements.", "Against denser k-meshes, in three alloys, the semilocal permittivities, stiffnesses and e33 moved by 0.2% at most, and the shears' e by under 2%.", "In 8 polar cells VASP, along our DFT code's patterns of shifts, differed on average by 12.6% in the ions' part of ε33, 1.2% in e33 and 0.3% in C33.", "In 12 nitride alloys, the standard deviation between two or three quasi-random arrangements was 0 to 8% in e33, 1 to 12% in d33f and 0 to 5% in ε33."], "phases": {"wurtzite": {"static_permittivity_33": {"r²SCAN+rVV10": 10.07, "r²SCAN": 10.09, "PBEsol": 10.75, "LDA": 10.48, "HSE06": 10.06}, "static_permittivity_11": {"r²SCAN+rVV10": 8.33, "r²SCAN": 8.36, "PBEsol": 8.83, "LDA": 8.62, "HSE06": 8.29}, "optical_permittivity_33": {"r²SCAN+rVV10": 4.6, "r²SCAN": 4.58, "PBEsol": 5.02, "LDA": 4.92, "HSE06": 4.49}, "optical_permittivity_11": {"r²SCAN+rVV10": 4.38, "r²SCAN": 4.37, "PBEsol": 4.76, "LDA": 4.67, "HSE06": 4.29}, "e33_C_per_m2": {"r²SCAN+rVV10": 1.66, "r²SCAN": 1.61, "PBEsol": 1.75, "LDA": 1.82, "HSE06": 1.69}, "e31_C_per_m2": {"r²SCAN+rVV10": -0.6, "r²SCAN": -0.57, "PBEsol": -0.64, "LDA": -0.67, "HSE06": -0.6}, "e15_C_per_m2": {"r²SCAN+rVV10": -0.3, "r²SCAN": -0.28, "PBEsol": -0.33, "LDA": -0.35, "HSE06": -0.3}, "d33_pm_per_V": {"r²SCAN+rVV10": 6.3, "r²SCAN": 6.1, "PBEsol": 7.5, "LDA": 7.5, "HSE06": 6.6}, "d31_pm_per_V": {"r²SCAN+rVV10": -2.5, "r²SCAN": -2.4, "PBEsol": -3.0, "LDA": -3.0, "HSE06": -2.6}, "d15_pm_per_V": {"r²SCAN+rVV10": -2.6, "r²SCAN": -2.4, "PBEsol": -3.1, "LDA": -3.2, "HSE06": -2.6}, "d33f_pm_per_V": {"r²SCAN+rVV10": 4.71, "r²SCAN": 4.56, "PBEsol": 5.4, "LDA": 5.4, "HSE06": 4.85}, "e31f_C_per_m2": {"r²SCAN+rVV10": -1.13, "r²SCAN": -1.08, "PBEsol": -1.25, "LDA": -1.32, "HSE06": -1.16}, "thickness_coupling_kt2_percent": {"r²SCAN+rVV10": 8.1, "r²SCAN": 7.6, "PBEsol": 9.0, "LDA": 9.6, "HSE06": 8.4}, "C33_GPa": {"r²SCAN+rVV10": 353, "r²SCAN": 352, "PBEsol": 324, "LDA": 338, "HSE06": 349}, "C11_GPa": {"r²SCAN+rVV10": 385, "r²SCAN": 384, "PBEsol": 358, "LDA": 375, "HSE06": 384}, "C12_GPa": {"r²SCAN+rVV10": 140, "r²SCAN": 137, "PBEsol": 136, "LDA": 144, "HSE06": 141}, "C13_GPa": {"r²SCAN+rVV10": 114, "r²SCAN": 112, "PBEsol": 113, "LDA": 120, "HSE06": 116}, "C44_GPa": {"r²SCAN+rVV10": 116, "r²SCAN": 117, "PBEsol": 106, "LDA": 110, "HSE06": 117}, "sound_speed_along_c_km_per_s": {"r²SCAN+rVV10": 10.61, "r²SCAN": 10.6, "PBEsol": 10.25, "LDA": 10.39, "HSE06": 10.57}, "gap_eV": {"r²SCAN+rVV10": 4.21, "r²SCAN": 4.22, "PBEsol": 3.68, "LDA": 3.68, "HSE06": 5.09}, "lattice_constants_A": {"r²SCAN+rVV10": [3.118, 4.969], "r²SCAN": [3.121, 4.976], "PBEsol": [3.126, 4.976], "LDA": [3.102, 4.936], "HSE06": [3.119, 4.963]}, "what_explains_them_in_r²SCAN+rVV10": {"c_over_a": 1.594, "mean_u": 0.3827, "least_and_most_buckling_of_a_column_A": [0.47, 0.65], "volume_per_cation_site_A3": 20.91, "density_g_per_cm3": 3.408, "by_element": {"Al": {"coordination": 4.0, "bond_A": 1.89, "bader_charge_e": 2.5, "born_charge_11_33_e": [2.55, 2.71], "shift_against_N_pm_per_MV_per_cm": 0.22, "shift_against_N_pm_per_percent_of_strain": 0.96}, "Be": {"coordination": 3.9, "bond_A": 1.834, "bader_charge_e": 1.73, "born_charge_11_33_e": [1.84, 1.85], "shift_against_N_pm_per_MV_per_cm": 0.26, "shift_against_N_pm_per_percent_of_strain": 0.25}, "Zr": {"coordination": 4.0, "bond_A": 2.046, "bader_charge_e": 2.3, "born_charge_11_33_e": [3.66, 4.15], "shift_against_N_pm_per_MV_per_cm": 0.37, "shift_against_N_pm_per_percent_of_strain": 2.33}, "N": {"coordination": 4.0, "bond_A": 1.893, "bader_charge_e": -2.46, "born_charge_11_33_e": [-2.57, -2.74]}}, "largest_shear_stress_that_the_held_shape_leaves_GPa": 0.2, "effective_polar_frequency_11_33_per_cm": [653, 591], "ions'_part_of_the_permittivity_33": {"linear": 5.47, "between fields of ±1 MV/cm": 5.47}, "with_the_ions_clamped": {"e33_C_per_m2": -0.48, "C33_GPa": 459}, "ions'_part_of_e33_C_per_m2": {"linear": 2.14, "between strains of ±0.5%": 2.14}}}}, "changes": {"from": "AlN, stress-free", "the wurtzite phase's static permittivity along c": {"r²SCAN+rVV10": 0.92, "r²SCAN": 0.92, "PBEsol": 0.96, "LDA": 0.95, "HSE06": 0.91, "methods_agree_on_the_sign": "yes"}, "the wurtzite phase's e33, in C/m²": {"r²SCAN+rVV10": 0.15, "r²SCAN": 0.15, "PBEsol": 0.16, "LDA": 0.18, "HSE06": 0.16, "methods_agree_on_the_sign": "yes"}, "the wurtzite phase's d33 with its plane clamped, in pm/V": {"r²SCAN+rVV10": 0.79, "r²SCAN": 0.75, "PBEsol": 0.92, "LDA": 0.97, "HSE06": 0.83, "methods_agree_on_the_sign": "yes"}, "the wurtzite phase's thickness coupling kt², in %": {"r²SCAN+rVV10": 1.3, "r²SCAN": 1.2, "PBEsol": 1.4, "LDA": 1.7, "HSE06": 1.3, "methods_agree_on_the_sign": "yes"}, "the wurtzite phase's C33, in GPa": {"r²SCAN+rVV10": -31, "r²SCAN": -32, "PBEsol": -30, "LDA": -33, "HSE06": -32, "methods_agree_on_the_sign": "yes"}}, "r²SCAN+rVV10_structure_of_the_wurtzite_phase": {"cell_A": [[9.353, 0.0, 0.0], [0.0, 10.8, 0.0], [0.0, 0.0, 9.938]], "fractional_positions": {"Al": "0.0013 0.0005 0.9991; 0.1675 0.2482 0.9994; 0.0014 0.1659 0.2501; 0.1639 0.4142 0.2450; 0.0027 0.9997 0.5005; 0.1661 0.2416 0.5007; 0.9998 0.1664 0.7497; 0.1659 0.4146 0.7552; 0.9990 0.5002 0.9998; 0.1655 0.7523 0.9995; 0.0053 0.6675 0.2516; 0.1685 0.9199 0.2543; 0.9963 0.4994 0.5018; 0.1663 0.7590 0.5012; 0.0013 0.6665 0.7498; 0.1697 0.9197 0.7462; 0.3323 0.0016 0.9980; 0.4985 0.2490 0.9950; 0.3324 0.1646 0.2540; 0.5011 0.4071 0.2436; 0.5017 0.2420 0.5039; 0.3353 0.1676 0.7455; 0.3356 0.4984 0.9966; 0.4960 0.7550 0.9940; 0.3280 0.6706 0.2457; 0.4945 0.9246 0.2551; 0.4978 0.7606 0.5057; 0.3328 0.6675 0.7548; 0.4972 0.9217 0.7463; 0.6660 0.0007 0.9991; 0.8338 0.2486 0.9993; 0.6665 0.1652 0.2493; 0.8361 0.4108 0.2504; 0.6650 0.0002 0.5004; 0.8335 0.2481 0.5004; 0.6646 0.1698 0.7495; 0.8314 0.4153 0.7502; 0.6648 0.4938 0.9896; 0.8374 0.7527 0.9940; 0.8367 0.9221 0.2511; 0.6699 0.4948 0.5102; 0.8355 0.7516 0.5058; 0.6642 0.6642 0.7521; 0.8326 0.9189 0.7499", "Be": "0.3325 0.0026 0.5048; 0.5031 0.4115 0.7584", "Zr": "0.3368 0.4972 0.5003; 0.6658 0.6659 0.2430", "N": "0.0021 0.0014 0.1904; 0.1670 0.2491 0.1904; 0.9982 0.1649 0.4405; 0.1547 0.4093 0.4365; 0.9994 0.0001 0.6912; 0.1654 0.2507 0.6911; 0.0003 0.1665 0.9407; 0.1656 0.4163 0.9456; 0.9982 0.5013 0.1915; 0.1651 0.7527 0.1906; 0.0010 0.6670 0.4429; 0.1703 0.9219 0.4433; 0.0001 0.4995 0.6920; 0.1674 0.7501 0.6915; 0.0011 0.6662 0.9403; 0.1666 0.9170 0.9390; 0.3311 0.0019 0.1884; 0.4986 0.2441 0.1876; 0.3339 0.1639 0.4436; 0.5156 0.4075 0.4336; 0.3330 0.0021 0.6857; 0.5005 0.2558 0.6931; 0.3320 0.1666 0.9380; 0.4984 0.4145 0.9381; 0.3349 0.5002 0.1961; 0.4873 0.7595 0.1856; 0.3341 0.6790 0.4370; 0.4970 0.9219 0.4437; 0.3352 0.4988 0.7044; 0.4988 0.7510 0.6955; 0.3317 0.6672 0.9444; 0.4995 0.9196 0.9383; 0.6666 0.9983 0.1911; 0.8347 0.2471 0.1908; 0.6691 0.1649 0.4400; 0.8331 0.4163 0.4414; 0.6670 0.0017 0.6911; 0.8338 0.2498 0.6907; 0.6674 0.1667 0.9409; 0.8354 0.4152 0.9403; 0.6681 0.4854 0.1828; 0.8466 0.7569 0.1865; 0.6647 0.6657 0.4521; 0.8336 0.9154 0.4419; 0.6619 0.4972 0.6984; 0.8324 0.7497 0.6956; 0.6661 0.6670 0.9492; 0.8335 0.9184 0.9406"}}, "run_times": ["one phase's search with PET-MAD, and its r²SCAN+rVV10 relaxations in our DFT code, 2 runs (96 atoms): 96 to 145 s each on 8 vCPUs (AMD EPYC, Intel Xeon).", "r²SCAN+rVV10 relaxations and responses to fields and strains, for 1 phase, in our DFT code (96 atoms): 565 s on 16 vCPUs (AMD EPYC).", "the phases relaxed again in r²SCAN, in our DFT code, with steps from PET-MAD (96 atoms): 40 s on 8 vCPUs (AMD EPYC).", "r²SCAN relaxations and responses to fields and strains, for 1 phase, in our DFT code (96 atoms): 542 s on 16 vCPUs (Intel Xeon 6975P-C).", "the phases relaxed again in PBEsol, in our DFT code, with steps from PET-MAD (96 atoms): 34 s on 8 vCPUs (AMD EPYC).", "PBEsol relaxations and responses to fields and strains, for 1 phase, in our DFT code (96 atoms): 496 s on 16 vCPUs (Intel Xeon).", "the phases relaxed again in LDA, in our DFT code, with steps from PET-MAD (96 atoms): 32 s on 8 vCPUs (AMD EPYC).", "LDA relaxations and responses to fields and strains, for 1 phase, in our DFT code (96 atoms): 620 s on 16 vCPUs (Intel Xeon Platinum 8488C).", "HSE06 relaxations and responses to fields and strains, for 1 phase, in our DFT code (96 atoms): 5,810 s on 16 vCPUs (Intel Xeon 6975P-C)."]}